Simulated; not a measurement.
{"series": "Ions by the loss of NMe2 from M(NH2)2(NMe2)2, in the gas", "what_changes": "the central atom, M", "about": "These values are gathered from the members' own records, and the series may have further members that aren't given here. A pair of members is compared in the methods that have both. The methods disagree on it if two put it in opposite orders, each by more than any stated margin, and it's otherwise too close to tell if one is within that margin. Signs are counted likewise. A percentage is null where the mean size is within the margin. Agreement between methods doesn't show that they're right.", "quantities": [{"quantity": "the threshold at 0 K of dissociative attachment, with the electron on what is lost, in eV", "methods_and_checks": ["A threshold is the least energy that an electron has to bring for the parts at rest, with no barrier or resonance calculated, and a negative one means that the step gives out energy. Single points in PySCF, in a triple-zeta basis with diffuse functions (quadruple zeta for CCSD(T)), on ωB97X-D3(BJ) structures, with a shared spin–orbit shift and, unless the value is vertical, zero-point energy. A member may never have been made. Each ion has the lowest form that any start reached. Other isomers weren't searched for, and may lie lower. Thresholds of attachment aren't checked against measurements."], "members": [{"member": "e⁻ + Ti(NH2)2(NMe2)2 → Ti(NH2)2(NMe2) + NMe2⁻", "ωB97M-V": 2.63, "PBE0-D3(BJ)": 2.7, "r²SCAN-D4": 2.8, "B2GP-PLYP-D3(BJ)": 2.98}, {"member": "e⁻ + Zr(NH2)2(NMe2)2 → Zr(NH2)2(NMe2) + NMe2⁻", "ωB97M-V": 3.26, "PBE0-D3(BJ)": 3.16, "r²SCAN-D4": 3.06, "B2GP-PLYP-D3(BJ)": 3.35}, {"member": "e⁻ + Hf(NH2)2(NMe2)2 → Hf(NH2)2(NMe2) + NMe2⁻", "ωB97M-V": 3.62, "PBE0-D3(BJ)": 3.48, "r²SCAN-D4": 3.39, "B2GP-PLYP-D3(BJ)": 3.68}], "agreement": {"margin": 0.05, "all methods": {"on_each_member's_sign": {"agree": 3, "disagree": 0}, "on_each_pair's_order": {"agree": 3, "disagree": 0}}, "PBE0-D3(BJ) against ωB97M-V": {"on_each_member's_sign": {"agree": 3, "disagree": 0}, "on_each_pair's_order": {"agree": 3, "disagree": 0}, "mean_difference": -0.0567, "mean_absolute_difference_as_percent_of_the_mean_size": 3.3, "mean_absolute_difference_in_changes_between_members_as_percent_of_their_mean_size": 21.2}, "r²SCAN-D4 against ωB97M-V": {"on_each_member's_sign": {"agree": 3, "disagree": 0}, "on_each_pair's_order": {"agree": 3, "disagree": 0}, "mean_difference": -0.0867, "mean_absolute_difference_as_percent_of_the_mean_size": 6.3, "mean_absolute_difference_in_changes_between_members_as_percent_of_their_mean_size": 40.4}, "B2GP-PLYP-D3(BJ) against ωB97M-V": {"on_each_member's_sign": {"agree": 3, "disagree": 0}, "on_each_pair's_order": {"agree": 3, "disagree": 0}, "mean_difference": 0.167, "mean_absolute_difference_as_percent_of_the_mean_size": 5.3, "mean_absolute_difference_in_changes_between_members_as_percent_of_their_mean_size": 29.3}}}, {"quantity": "the threshold at 0 K of dissociative ionisation, in eV", "methods_and_checks": ["A threshold is the least energy that an electron has to bring for the parts at rest, with no barrier or resonance calculated, and a negative one means that the step gives out energy. Single points in PySCF, in a triple-zeta basis with diffuse functions (quadruple zeta for CCSD(T)), on ωB97X-D3(BJ) structures, with a shared spin–orbit shift and, unless the value is vertical, zero-point energy. A member may never have been made. Each ion has the lowest form that any start reached. Other isomers weren't searched for, and may lie lower. The check that follows covers only the members that are marked as within it. On 16 measured thresholds of dissociative ionisation (of halomethanes, three hydrides and three carbonyls), ωB97M-V is off by a mean of 0.25 eV (2.1%), which passes the limit of 3% that was set beforehand, as do its trends."], "members": [{"member": "e⁻ + Ti(NH2)2(NMe2)2 → Ti(NH2)2(NMe2)⁺ + NMe2 + 2 e⁻", "ωB97M-V": 9.26, "PBE0-D3(BJ)": 9.14, "r²SCAN-D4": 9.08, "B2GP-PLYP-D3(BJ)": 9.31}, {"member": "e⁻ + Zr(NH2)2(NMe2)2 → Zr(NH2)2(NMe2)⁺ + NMe2 + 2 e⁻", "ωB97M-V": 9.23, "PBE0-D3(BJ)": 9.06, "r²SCAN-D4": 8.99, "B2GP-PLYP-D3(BJ)": 9.3}, {"member": "e⁻ + Hf(NH2)2(NMe2)2 → Hf(NH2)2(NMe2)⁺ + NMe2 + 2 e⁻", "ωB97M-V": 9.65, "PBE0-D3(BJ)": 9.47, "r²SCAN-D4": 9.42, "B2GP-PLYP-D3(BJ)": 9.7}], "agreement": {"margin": 0.05, "all methods": {"on_each_member's_sign": {"agree": 3, "disagree": 0}, "on_each_pair's_order": {"agree": 2, "disagree": 0, "too_close_to_tell": 1}}, "PBE0-D3(BJ) against ωB97M-V": {"on_each_member's_sign": {"agree": 3, "disagree": 0}, "on_each_pair's_order": {"agree": 2, "disagree": 0, "too_close_to_tell": 1}, "mean_difference": -0.157, "mean_absolute_difference_as_percent_of_the_mean_size": 1.7, "mean_absolute_difference_in_changes_between_members_as_percent_of_their_mean_size": 14.3}, "r²SCAN-D4 against ωB97M-V": {"on_each_member's_sign": {"agree": 3, "disagree": 0}, "on_each_pair's_order": {"agree": 2, "disagree": 0, "too_close_to_tell": 1}, "mean_difference": -0.217, "mean_absolute_difference_as_percent_of_the_mean_size": 2.3, "mean_absolute_difference_in_changes_between_members_as_percent_of_their_mean_size": 14.3}, "B2GP-PLYP-D3(BJ) against ωB97M-V": {"on_each_member's_sign": {"agree": 3, "disagree": 0}, "on_each_pair's_order": {"agree": 2, "disagree": 0, "too_close_to_tell": 1}, "mean_difference": 0.0567, "mean_absolute_difference_as_percent_of_the_mean_size": 0.6, "mean_absolute_difference_in_changes_between_members_as_percent_of_their_mean_size": 4.8}}}, {"quantity": "the threshold at 0 K of dissociative attachment, with the electron on what remains, in eV", "methods_and_checks": ["A threshold is the least energy that an electron has to bring for the parts at rest, with no barrier or resonance calculated, and a negative one means that the step gives out energy. Single points in PySCF, in a triple-zeta basis with diffuse functions (quadruple zeta for CCSD(T)), on ωB97X-D3(BJ) structures, with a shared spin–orbit shift and, unless the value is vertical, zero-point energy. A member may never have been made. Each ion has the lowest form that any start reached. Other isomers weren't searched for, and may lie lower. Thresholds of attachment aren't checked against measurements."], "members": [{"member": "e⁻ + Ti(NH2)2(NMe2)2 → Ti(NH2)2(NMe2)⁻ + NMe2", "note": "The methods disagree on the spin of Ti(NH2)2(NMe2)⁻: the triplet is lower in PBE0-D3(BJ) and B2GP-PLYP-D3(BJ), by up to 0.10 eV. The relaxed Ti(NH2)2(NMe2)⁻ is taken as the singlet in every method. In ωB97M-V, Ti(NH2)2(NMe2)⁻ is a mixture of spins (⟨S²⟩ is 0.36, against 0.00 for a pure singlet), and no energy is corrected for that.", "ωB97M-V": 3.17, "PBE0-D3(BJ)": 3.27, "r²SCAN-D4": 3.31, "B2GP-PLYP-D3(BJ)": 3.64}, {"member": "e⁻ + Zr(NH2)2(NMe2)2 → Zr(NH2)2(NMe2)⁻ + NMe2", "ωB97M-V": 3.63, "PBE0-D3(BJ)": 3.53, "r²SCAN-D4": 3.45, "B2GP-PLYP-D3(BJ)": 3.62}, {"member": "e⁻ + Hf(NH2)2(NMe2)2 → Hf(NH2)2(NMe2)⁻ + NMe2", "ωB97M-V": 3.88, "PBE0-D3(BJ)": 3.73, "r²SCAN-D4": 3.69, "B2GP-PLYP-D3(BJ)": 3.84}], "agreement": {"margin": 0.05, "all methods": {"on_each_member's_sign": {"agree": 3, "disagree": 0}, "on_each_pair's_order": {"agree": 2, "disagree": 0, "too_close_to_tell": 1}}, "PBE0-D3(BJ) against ωB97M-V": {"on_each_member's_sign": {"agree": 3, "disagree": 0}, "on_each_pair's_order": {"agree": 3, "disagree": 0}, "mean_difference": -0.05, "mean_absolute_difference_as_percent_of_the_mean_size": 3.3, "mean_absolute_difference_in_changes_between_members_as_percent_of_their_mean_size": 35.2}, "r²SCAN-D4 against ωB97M-V": {"on_each_member's_sign": {"agree": 3, "disagree": 0}, "on_each_pair's_order": {"agree": 3, "disagree": 0}, "mean_difference": -0.0767, "mean_absolute_difference_as_percent_of_the_mean_size": 4.8, "mean_absolute_difference_in_changes_between_members_as_percent_of_their_mean_size": 46.5}, "B2GP-PLYP-D3(BJ) against ωB97M-V": {"on_each_member's_sign": {"agree": 3, "disagree": 0}, "on_each_pair's_order": {"agree": 2, "disagree": 0, "too_close_to_tell": 1}, "mean_difference": 0.14, "mean_absolute_difference_as_percent_of_the_mean_size": 4.9, "mean_absolute_difference_in_changes_between_members_as_percent_of_their_mean_size": 71.8}}}]}